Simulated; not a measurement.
{"series": "WO(OH)Cl2* → WO2Cl2* + H*, on the clean faces of conductors", "what_changes": "the face", "about": "These values are gathered from the members' own records, and the series may have further members that aren't given here. A pair of members is compared in the methods that have both. The methods disagree on it if two put it in opposite orders, each by more than any stated margin, and it's otherwise too close to tell if one is within that margin. Signs are counted likewise. A percentage is null where the mean size is within the margin. Agreement between methods doesn't show that they're right.", "quantities": [{"quantity": "the reaction's energy, in eV", "methods_and_checks": ["Plane-wave PAW DFT. rev-vdW-DF2 made the structures and vibrations, from starts that learned potentials proposed, and r²SCAN+rVV10, optB88-vdW and RPBE are single points on those structures. optB88-vdW is close kin to rev-vdW-DF2, so their agreement shows little, and RPBE has no dispersion, so it binds large fragments too weakly. A star marks what is adsorbed. Each fragment is alone in its cell on a clean face, where a film that grows is crowded and rough. Energies are electronic, with no zero-point energy unless they say so. Against 9 binding energies of H, O and small molecules on Ru, Rh and Ir, derived from measurements, the mean absolute error was 0.33 eV (29% of the mean size) in rev-vdW-DF2, 0.49 (43%) in r²SCAN+rVV10, 0.33 (29%) in optB88-vdW and 0.29 (25%) in RPBE. In rev-vdW-DF2, all of them were too strong. RPBE's error is mostly that of NH₃ and two alkanes, which it binds too weakly or not at all. In rev-vdW-DF2, 7 differences between them of over 0.2 eV (0.61 on average) were 25% off, and 100% had the right sign. So rev-vdW-DF2 missed our pass mark (0.2 eV and 25%, with differences under 50% off and 85% right in sign). Trends between faces are barely tested. No measured case had a halogen, a precursor or a large ligand, or was on Mo or a compound. In all 26 whole reactions that were checked against tabulated enthalpies (of metal halides, carbonyls and RuO₄), all four methods put the way from the gaseous precursor to the film too far uphill, by a mean 1.6 to 1.9 eV a molecule (47% to 57% of the mean size). Their spread doesn't show this error, and how it's shared among the steps is unknown."], "members": [{"member": "W(110)", "note": "WO2Cl2* has a pose 0.30 eV lower in rev-vdW-DF2 that counts as broken, though its W–Cl distance is only 3.27 Å, so its energy depends on where a bond is taken to end.", "rev-vdW-DF2": -0.72, "r²SCAN+rVV10": -0.84, "optB88-vdW": -0.73, "RPBE": -0.47}, {"member": "tetragonal WSi₂(112)", "note": "WO(OH)Cl2* moves an atom of the slab by 1.51 Å, so it doesn't simply lie on the face as that was cut.", "rev-vdW-DF2": -0.95, "r²SCAN+rVV10": -0.99, "optB88-vdW": -1.04, "RPBE": -1.1}], "agreement": {"margin": 0.05, "all methods but RPBE": {"on_each_member's_sign": {"agree": 2, "disagree": 0}, "on_each_pair's_order": {"agree": 1, "disagree": 0}}, "all methods": {"on_each_member's_sign": {"agree": 2, "disagree": 0}, "on_each_pair's_order": {"agree": 1, "disagree": 0}}, "r²SCAN+rVV10 against rev-vdW-DF2": {"on_each_member's_sign": {"agree": 2, "disagree": 0}, "on_each_pair's_order": {"agree": 1, "disagree": 0}, "mean_difference": -0.08, "mean_absolute_difference_as_percent_of_the_mean_size": 9.6, "mean_absolute_difference_in_changes_between_members_as_percent_of_their_mean_size": 34.8}, "optB88-vdW against rev-vdW-DF2": {"on_each_member's_sign": {"agree": 2, "disagree": 0}, "on_each_pair's_order": {"agree": 1, "disagree": 0}, "mean_difference": -0.05, "mean_absolute_difference_as_percent_of_the_mean_size": 6.0, "mean_absolute_difference_in_changes_between_members_as_percent_of_their_mean_size": 34.8}, "RPBE against rev-vdW-DF2": {"on_each_member's_sign": {"agree": 2, "disagree": 0}, "on_each_pair's_order": {"agree": 1, "disagree": 0}, "mean_difference": 0.05, "mean_absolute_difference_as_percent_of_the_mean_size": 24.0, "mean_absolute_difference_in_changes_between_members_as_percent_of_their_mean_size": 173.9}}}, {"quantity": "the barrier, as the rise from the reactants to the highest of them, the top and the products, in eV", "methods_and_checks": ["Plane-wave PAW DFT. rev-vdW-DF2 made the structures and vibrations, from starts that learned potentials proposed, and r²SCAN+rVV10, optB88-vdW and RPBE are single points on those structures. optB88-vdW is close kin to rev-vdW-DF2, so their agreement shows little, and RPBE has no dispersion, so it binds large fragments too weakly. A star marks what is adsorbed. Each fragment is alone in its cell on a clean face, where a film that grows is crowded and rough. Energies are electronic, with no zero-point energy unless they say so. Against 15 barriers of small molecules on Ru, Rh, Ir and NiAl, derived from measurements (three are those of functionals that match molecular beams, one of them RPBE), the mean absolute error was 0.41 eV (46% of the mean size) in rev-vdW-DF2, 0.50 (55%) in r²SCAN+rVV10, 0.35 (39%) in optB88-vdW and 0.16 (18%) in RPBE. On average rev-vdW-DF2 put the 7 from the gas 0.56 eV (77%) too low, the 5 splittings on the surface 0.29 eV (31%) too low and the 3 recombinations 0.28 eV (22%) too high. In rev-vdW-DF2, 29 differences between them of over 0.2 eV (0.87 on average) were 58% off, and 86% had the right sign. So rev-vdW-DF2 missed our pass mark (0.2 eV and 25%, with differences under 50% off and 85% right in sign). RPBE met it. Trends between faces are barely tested. No measured case had a halogen, a precursor or a large ligand, or was on Mo or a silicide. In all 26 whole reactions that were checked against tabulated enthalpies (of metal halides, carbonyls and RuO₄), all four methods put the way from the gaseous precursor to the film too far uphill, by a mean 1.6 to 1.9 eV a molecule (47% to 57% of the mean size). Their spread doesn't show this error, and how it's shared among the steps is unknown."], "members": [{"member": "W(110)", "note": "WO2Cl2* has a pose 0.30 eV lower in rev-vdW-DF2 that counts as broken, though its W–Cl distance is only 3.27 Å, so its energy depends on where a bond is taken to end.", "rev-vdW-DF2": 0.57, "r²SCAN+rVV10": 0.6, "optB88-vdW": 0.65, "RPBE": 0.81}, {"member": "tetragonal WSi₂(112)", "note": "WO(OH)Cl2* moves an atom of the slab by 1.51 Å, so it doesn't simply lie on the face as that was cut.", "rev-vdW-DF2": 0.75, "r²SCAN+rVV10": 0.87, "optB88-vdW": 0.74, "RPBE": 0.71}], "agreement": {"margin": 0.05, "all methods but RPBE": {"on_each_member's_sign": {"agree": 2, "disagree": 0}, "on_each_pair's_order": {"agree": 1, "disagree": 0}}, "all methods": {"on_each_member's_sign": {"agree": 2, "disagree": 0}, "on_each_pair's_order": {"agree": 0, "disagree": 1}}, "r²SCAN+rVV10 against rev-vdW-DF2": {"on_each_member's_sign": {"agree": 2, "disagree": 0}, "on_each_pair's_order": {"agree": 1, "disagree": 0}, "mean_difference": 0.075, "mean_absolute_difference_as_percent_of_the_mean_size": 11.4, "mean_absolute_difference_in_changes_between_members_as_percent_of_their_mean_size": 50.0}, "optB88-vdW against rev-vdW-DF2": {"on_each_member's_sign": {"agree": 2, "disagree": 0}, "on_each_pair's_order": {"agree": 1, "disagree": 0}, "mean_difference": 0.035, "mean_absolute_difference_as_percent_of_the_mean_size": 6.8, "mean_absolute_difference_in_changes_between_members_as_percent_of_their_mean_size": 50.0}, "RPBE against rev-vdW-DF2": {"on_each_member's_sign": {"agree": 2, "disagree": 0}, "on_each_pair's_order": {"agree": 0, "disagree": 1}, "mean_difference": 0.1, "mean_absolute_difference_as_percent_of_the_mean_size": 21.2, "mean_absolute_difference_in_changes_between_members_as_percent_of_their_mean_size": 155.6}}}]}